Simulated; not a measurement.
{"formula": "K5NaO3", "space_group": "C2/m", "property": "effective masses", "method": {"name": "r²SCAN without spin–orbit coupling or phonons, as the bare bands' conductivity masses, averaged over each edge's carriers at 300 K", "program": "The DFT code and BoltzTraP2 26.3.1"}, "notes": ["A carrier's mass is the harmonic mean over directions.", "The distance to the next band is the least at one k-point, among the states within 0.1 eV of the edge.", "Values are capped at 50 mₑ. A heavier mass is only rough, and the interpolation's noise can make it far too light.", "Coordinates of k are in the reciprocal axes of the conventional cell."], "caution": "Some of these results are doubtful; see the notes after them.", "structure": {"cell": {"a": 11.659, "b": 8.61, "c": 8.834, "beta": 107.68}, "sites": [["K", "4g", 0, 0.3026, 0], ["K", "4i", 0.2283, 0, 0.0558], ["K", "4i", 0.46, 0, 0.6458], ["K", "8j", 0.1892, 0.1792, 0.6347], ["Na", "4i", 0.0822, 0, 0.2889], ["O", "2a", 0, 0, 0], ["O", "2c", 0, 0, 0.5], ["O", "4i", 0.296, 0, 0.3756], ["O", "4i", 0.3399, 0, 0.8435]], "relaxed_in": "r²SCAN", "starting_structure": "a calculated one from the Alexandria database"}, "values": {"electron_mass_mₑ": 0.43, "electron_masses_by_direction_mₑ": {"at 18° from the normal to the bc plane": 0.49, "across that direction": 0.41}, "electron_density_of_states_mass_mₑ": 0.42, "effective_density_of_conduction_states_at_300_K_per_cm3": 6.9e+18, "conduction_bottom_at": "Γ", "distance_to_the_next_conduction_band_eV": 1.91, "hole_mass_mₑ": 8.0, "hole_masses_by_direction_mₑ": {"along b": 3.1, "at 2° from a": 23, "at 2° from the normal to the ab plane": "over 50"}, "hole_density_of_states_mass_mₑ": 15, "effective_density_of_valence_states_at_300_K_per_cm3": 1.4e+21, "valence_top_at": "near k = (0.28, 0.5, 0.29)", "distance_to_the_next_valence_band_eV": 0.0}, "ground_state": {"method": "r²SCAN", "program": "dft", "energy_above_hull_meV_per_atom": 88, "magnetic_order": "none"}, "notes_on_the_results": {"notes": ["Holes, whose edge lies at a point near k = (0.28, 0.5, 0.29): 3.12 mₑ along b, 22.8 at 2° from a and 89 at 2° from the normal to the ab plane, with a harmonic mean of 8.00. Their density-of-states mass, with all bands and valleys, is 14.8 mₑ. At the edge's own wavevector, the next band lies 0.09 eV lower. Among the states within 0.1 eV of the edge, that vertical distance falls to zero.", "The gap of these bands, 1.07 eV, is well under HSE06's with spin–orbit coupling, 1.95, so their edges may be other states than the real ones, or have other shapes.", "The remaining notes are on the crystal's structure and ground state.", "At its size, the gap in r²SCAN is typically 20 to 40% too narrow, by our tests, and can be under half the real one."], "on_the_method": {"known_error": "We have no test on bands as narrow as its holes', whose masses depend strongly on the functional, and whose real carriers often hop as small polarons."}}, "run_times": {"this_property": ["r²SCAN single point with band energies, 5 runs (18 atoms, 24 k-points): from 17 s (bands at 46 k-points) to 48 s (bands at 293 k-points) on 16 vCPUs (Intel Xeon), summing to 2.5 min.", "r²SCAN single point with band energies (18 atoms, 24 k-points, bands at 1 k-point): 15 s on 4 vCPUs (Intel Xeon).", "BoltzTraP2, band interpolation and Boltzmann transport (18 atoms, 14 bands, 493 irreducible k-points): 6 s on 4 vCPUs (Intel Xeon).", "Together these used 41 vCPU-minutes."]}}